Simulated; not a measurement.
{"formula": "TiS2", "space_group": "P-3m1", "property": "refractive index and optical absorption", "method": {"name": "r²SCAN+rVV10 by independent particles, moved to HSE06's gap, without excitons, local fields, phonons or spin–orbit coupling", "program": "dft", "known_error": "In our tests on 54 crystals with direct gaps over 1.2 eV, it missed the refractive index measured below the gap by 3% on average, while Abbe numbers were about a quarter too high, and absorption near the edge was often only half the measured."}, "notes": ["Local fields would lower the index and the absorption most for light polarised perpendicular to its layers. In our tests on four layered semiconductors, that index less the one within the layers was 0.2 to 0.6 too high, so a large birefringence may be half the real one, and a small one many times too small or of the wrong sign."], "caution": "The crystal's structure or ground state is in some doubt; see the notes after the results.", "structure": {"cell": {"a": 3.411, "c": 5.74}, "sites": [["Ti", "1a", 0, 0, 0], ["S", "2d", "1/3", "2/3", 0.2448]], "relaxed_in": "r²SCAN+rVV10", "starting_structure": "a calculated one from the Alexandria database"}, "values": {"refractive_index_at_long_wavelengths": 3.74, "electronic_permittivity": 14.0, "refractive_index_at_589_nm": 4.4, "refractive_index_at_589_nm_by_polarisation": {"across c": 4.75, "along c": 3.62}, "birefringence_at_long_wavelengths": 0.906, "birefringence_at_589_nm": 1.128, "abbe_number": null, "onset_of_direct_absorption_at_1_per_μm_eV": 1.16, "onset_above_band_gap_eV": 0.54, "onset_of_direct_absorption_at_10_per_μm_eV": 1.25, "direct_absorption_at_589_nm_per_μm": 33, "efficiency_of_an_ideal_solar_cell_0.5_μm_thick_by_direct_absorption_percent": 13.0}, "measured": ["Measured: electronic permittivity 13.7 (in the basal plane, infrared reflectivity).", "Measured: refractive index 3.79 (at 589 nm, only one index listed).", "Measured: refractive index 3.7."], "ground_state": {"method": "r²SCAN+rVV10", "program": "dft", "energy_above_hull_meV_per_atom": 0, "magnetic_order": "none"}, "notes_on_the_results": {"notes": ["Every transition is moved up by 0.55 eV, which makes the least direct gap 1.16 eV, as in HSE06. The band gap in HSE06 is 0.62 eV, and without phonons nothing is absorbed between the two.", "The transition across r²SCAN+rVV10's least direct gap, at Γ, is allowed: its Kane energy 2|p|²/m is 2.02 eV, as a mean over polarisations (3.0 across c and 0.00 along c). Several states lie at each end, and the Kane energy is summed over those at one end.", "Some polarisation reaches 1 per μm at 1.16 eV, and at 1.44 eV all of them do, a spread of 0.28 eV. By axis, it is first reached at 1.16 eV across c and 1.44 eV along c.", "Up to 8 eV, the mean ε₂, smoothed, has peaks of 19 at 2.4 eV and 12 at 5.1 eV.", "Light of 589 nm lies above the direct gap, so the index there is the real part of a complex one, which we haven't tested and which can change fast with the wavelength. The mean index doesn't rise from 656 nm to 486, where it is 4.22 and 3.51, so it has no Abbe number.", "Sunlight (AM1.5G) offers 61.6 mA/cm² above the band gap of 0.62 eV, of which a film 500 nm thick on a mirror, with no reflection at its front, absorbs 42.0 by direct transitions. With only the radiative loss of a perfect absorber with that gap, a film's efficiency would be 13.0%. With so indirect a gap a real film also absorbs with a phonon's help, as silicon does, and could be far more efficient.", "The onsets share the error of HSE06's gap. In our tests on 27 semiconductors to which it gave under 1 eV, HSE06 missed the measured gap by 0.2 eV on average.", "The remaining notes are on the crystal's structure and ground state.", "The crystal's relaxation began in space group C2/m with 6 atoms in the primitive cell, and ended within 0.03 Å of the higher symmetry of space group P-3m1.", "In r²SCAN+rVV10, a gap as narrow as this crystal's is often half the real one, or less."]}, "run_times": {"this_property": ["HSE06 single point with band energies (3 atoms, 288 k-points, bands at 3 k-points): 8 s on 16 vCPUs (AMD EPYC).", "HSE06 single point (3 atoms, 288 k-points): 10 s on 16 vCPUs (AMD EPYC).", "r²SCAN+rVV10 single point with independent-particle optics, 2 runs (3 atoms, 600 k-points): 7 s (1 k-point for the optics, 11 empty bands) and 39 s (18 empty bands) on 4 vCPUs (AMD EPYC).", "Together these used 7.9 vCPU-minutes."]}}